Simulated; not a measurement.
{"formula": "SrZnO2", "space_group": "R-3m", "property": "lattice thermal conductivity", "of": {"temperature_K": 600}, "method": {"name": "the phonons' Boltzmann equation with three-phonon, four-phonon and isotope scattering, and wave-like tunnelling between branches, on forces from r²SCAN", "program": "The DFT code, phono3py 4.13 and FourPhonon 1.3, with our own scripts for the force constants", "known_error": "In our test of r²SCAN near 300 K on 7 crystals with such strongly damped phonons, it was typically a factor of 1.4 from the measured value, and mostly too low."}, "notes": ["The crystal is taken as perfectly ordered, and any mixing of its elements on one kind of site, as in a solid solution, would usually lower the conductivity, and greatly if their masses differ widely.", "The conductivity is a mean over directions, for the perfect lattice as it is at 0 K, whether or not that survives to this temperature.", "The force constants were fitted to the forces in 108 randomly displaced supercells, with Born charges found by perturbation theory with r²SCAN.", "The strongest bonds set the cubic forces' share, which says little of a loosely held atom.", "The carriers' medians are weighted by the heat that each mode carries, and that of the free path needn't be the product of the other two. These medians follow whichever modes still carry the heat, so more scattering can raise them.", "Branches are counted from the lowest at each wavevector.", "The phonons' mesh has 3,249 wavevectors, and a listed mode's share of the heat is that of all its equivalent wavevectors together. The modes nearest Γ also stand for the longer waves that the mesh misses, so their shares, and those of the lowest frequencies, depend on the mesh. The four-phonon rates are sampled at random, so the lifetime and share of a mode that is scattered mostly that way can be far off.", "Tunnelling between branches is in the conductivity, and is left out of the shares of the heat and of the medians.", "Wavevectors q are in the reciprocal axes of the conventional cell.", "The remaining notes are on the crystal's structure and ground state.", "The gap in r²SCAN is typically 20 to 30% too narrow, by our tests."], "caution": "Some of these results are doubtful; see the notes after them.", "structure": {"cell": {"a": 3.812, "c": 17.878}, "sites": [["Sr", "3a", 0, 0, 0], ["Zn", "3b", 0, 0, 0.5], ["O", "6c", 0, 0, 0.4026]], "relaxed_in": "r²SCAN", "starting_structure": "a calculated one from the Open Quantum Materials Database"}, "values": {"conductivity_W_per_m_K": 5.0, "conductivity_by_axis_W_per_m_K": {"a": 4.2, "b": 4.2, "c": 6.6}, "isotopically_pure_conductivity_W_per_m_K": 5.1, "conductivity_in_100_nm_grains_W_per_m_K": 3.9, "conductivity_by_axis_within_one_100_nm_grain_W_per_m_K": {"a": 3.2, "b": 3.2, "c": 5.2}, "frequency_below_which_heat_is_carried_in_100_nm_grains_cm-1": {"50%": 65, "90%": 155}, "percent_of_heat_by_the_lowest_three_branches_in_100_nm_grains": 81, "lattice_thermal_diffusivity_mm2_per_s": 2.4, "isochoric_heat_capacity_MJ_per_m3_K": 2.09, "heat_carriers": {"median_free_path_nm": 18, "median_speed_km_per_s": 2.6, "median_lifetime_ps": 6.3, "percent_of_heat_capacity_that_carries_half_the_heat": 2.5}, "frequency_below_which_heat_is_carried_cm-1": {"50%": 58, "90%": 132}, "percent_of_heat_by_frequency_cm-1": {"0 to 20": 4, "20 to 40": 24, "40 to 60": 25, "60 to 80": 19, "80 to 100": 10, "100 to 120": 5, "120 to 140": 4, "140 to 160": 2, "160 to 180": 1, "180 to 200": 1, "over 200": 5}, "percent_of_heat_by_branch": {"1": 30, "2": 32, "3": 23, "4": 4, "5": 5, "6": 2, "7 to 12": 5}, "modes_that_carry_the_most_heat": [{"branch": 3, "at": "q = (1/19, 0, 0)", "equivalent_wavevectors": 6, "frequency_cm-1": 24, "speed_km_per_s": 4.5, "lifetime_ps": 61, "percent_of_heat": 4.3}, {"branch": 2, "at": "q = (1/19, 1/19, 1/3)", "equivalent_wavevectors": 12, "frequency_cm-1": 32, "speed_km_per_s": 3.0, "lifetime_ps": 45, "percent_of_heat": 2.3}, {"branch": 3, "at": "q = (1/19, 0, 1/3)", "equivalent_wavevectors": 6, "frequency_cm-1": 44, "speed_km_per_s": 6.4, "lifetime_ps": 12, "percent_of_heat": 1.8}, {"branch": 3, "at": "q = (0, 1/19, 1/3)", "equivalent_wavevectors": 6, "frequency_cm-1": 45, "speed_km_per_s": 6.3, "lifetime_ps": 11, "percent_of_heat": 1.6}, {"branch": 2, "at": "q = (1/19, 0, 0)", "equivalent_wavevectors": 6, "frequency_cm-1": 13, "speed_km_per_s": 2.5, "lifetime_ps": 59, "percent_of_heat": 1.3}, {"branch": 3, "at": "q = (1/19, 1/19, 1/3)", "equivalent_wavevectors": 12, "frequency_cm-1": 51, "speed_km_per_s": 5.1, "lifetime_ps": 8.6, "percent_of_heat": 1.3}, {"branch": 2, "at": "q = (0, 2/19, 1/3)", "equivalent_wavevectors": 6, "frequency_cm-1": 33, "speed_km_per_s": 3.7, "lifetime_ps": 35, "percent_of_heat": 1.3}, {"branch": 1, "at": "q = (1/19, 1/19, 1/3)", "equivalent_wavevectors": 12, "frequency_cm-1": 24, "speed_km_per_s": 2.6, "lifetime_ps": 28, "percent_of_heat": 1.1}], "heat_capacity_weighted_anharmonic_linewidth_percent_of_frequency": 4.7, "cubic_forces_at_classical_thermal_displacements_percent_of_harmonic": 28, "four_phonon_percent_of_heat_carrying_phonons_scattering": 23, "tunnelling_percent_of_conductivity": 4}, "ground_state": {"method": "r²SCAN", "program": "dft", "energy_above_hull_meV_per_atom": 138, "magnetic_order": "none"}, "notes_on_the_results": {"notes": ["The conductivity would be 42% higher without four-phonon scattering, and 4% lower in the relaxation-time approximation.", "Our own correction for the longest sound waves, which phono3py's mesh samples poorly, gives 6% of the conductivity.", "The grains' walls are taken to scatter every phonon. The conductivity in grains includes 0.21 W/(m K) of tunnelling, which was calculated again with the walls' scattering added to the modes' widths. The values by axis within one grain include tunnelling.", "Tunnelling isn't calculated again for the mean values without four-phonon scattering and with one isotope of each element, but is held at 0.21 W/(m K).", "By the fitted force constants, the lowest optical mode at Γ is 118 cm⁻¹, moving the atoms mostly perpendicular to c, with 59% of its kinetic energy on Zn and 40% on Sr; and the lowest mode of the waves that double the cell, at q = (0, 0, 3/2), is 23 cm⁻¹, moving the atoms mostly perpendicular to c, with 72% of its kinetic energy on Sr and 28% on O. Under 40 cm⁻¹ the fit can be off by tens of cm⁻¹, and can hide a weak instability. A mode can be low because its atoms are heavy, so these shares needn't show which atom is held most loosely.", "At 600 K its phonons are strongly damped. Heat then also shifts their frequencies, which is left out, and can change the value by a third or more.", "A separate calculation of its harmonic spectrum, by frozen waves, found no imaginary mode at its own wavevectors.", "The remaining notes are on the crystal's structure and ground state.", "The crystal lies 138 meV per atom above another structure of this formula, a measured one (COD 1540012) in space group Pnma."]}, "run_times": {"this_property": ["Drawing of randomly displaced supercells: 1 s on 4 vCPUs (AMD EPYC).", "r²SCAN single point, 110 runs: from 5 s (16 atoms, 2×2×2 k-mesh) to 23 s (32 atoms, 12 k-points) on 4 vCPUs (AMD EPYC), summing to 20 min.", "r²SCAN single point, 2 runs (32 atoms, 18 k-points): 8 to 9 s each on 16 vCPUs (AMD EPYC).", "r²SCAN DFPT permittivity and Born charges with their ground state (4 atoms, 108 k-points, further k-points of its own for the field's response): 11 s on 4 vCPUs (AMD EPYC).", "phono3py and FourPhonon, phonon Boltzmann transport with three-phonon scattering and randomly sampled four-phonon processes, after a fit of force constants to given forces (4 atoms, 3,249 three-phonon q-points): 2.3 min on 16 vCPUs (AMD EPYC).", "Together these used 2.0 vCPU-hours."]}}